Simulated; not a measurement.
{"formula": "Y4O4S3", "space_group": "Amm2", "property": "elastic stiffness", "method": {"name": "r²SCAN, from the stresses under strains of about 1% with the atoms relaxed, at 0 K", "program": "dft", "known_error": "In our tests of r²SCAN on semiconductors and insulators without moments, the bulk modulus was typically 6% from the measured one (167 crystals), and the shear modulus 4%, mostly too high (57)."}, "notes": ["The constants are the independent ones, in Voigt's notation, with x along a and y in the plane of a and b.", "The first three moduli are a polycrystal's, as Hill's means of Reuss's and Voigt's bounds, and they give the sound speeds and the Debye temperature. The hydrostatic bulk modulus is a single crystal's, in the limit of zero pressure. The minimum conductivity is Cahill's estimate of what vibrations alone would carry in the same solid fully disordered, at high temperature, and isn't the crystal's.", "An elastically stable crystal can still have unstable vibrations.", "The remaining notes are on the crystal's structure and ground state.", "The gap in r²SCAN is typically 20 to 30% too narrow, by our tests."], "structure": {"cell": {"a": 8.155, "b": 3.775, "c": 12.082}, "sites": [["Y", "2a", 0, 0, 0], ["Y", "2b", 0.5, 0, 0.0175], ["Y", "4c", 0.2358, 0, 0.6865], ["O", "2a", 0, 0, 0.5925], ["O", "2b", 0.5, 0, 0.6198], ["O", "4c", 0.2449, 0, 0.0854], ["S", "2a", 0, 0, 0.3172], ["S", "4c", 0.3683, 0, 0.3521]], "relaxed_in": "r²SCAN", "starting_structure": "a calculated one, made by putting other elements into a structure from the Materials Project or the Crystallography Open Database and relaxing it with the learned potential PET-OMat"}, "values": {"bulk_modulus_GPa": 102, "shear_modulus_GPa": 49.5, "young_modulus_GPa": 128, "poisson_ratio": 0.29, "elastically_stable": true, "elastic_constants_GPa": {"C11": 195, "C12": 59.5, "C13": 55.8, "C22": 217, "C23": 61.1, "C33": 159, "C44": 49.2, "C55": 22.3, "C66": 66.8}, "density_g_per_cm3": 4.61, "hydrostatic_bulk_modulus_GPa": 101, "bulk_modulus_bounds_GPa": [101, 103], "shear_modulus_bounds_GPa": [45.0, 54.0], "universal_anisotropy_index": 1.0, "bulk_over_shear_modulus": 2.06, "young_moduli_along_x_y_z_GPa": [168, 185, 134], "linear_compressibilities_along_x_y_z_per_TPa": [3.14, 2.57, 4.19], "longitudinal_sound_speed_km_per_s": 6.04, "transverse_sound_speed_km_per_s": 3.28, "mean_sound_speed_km_per_s": 3.66, "debye_temperature_K": 424, "minimum_lattice_thermal_conductivity_W_per_m_K": 1.1}, "ground_state": {"method": "r²SCAN", "program": "dft", "energy_above_hull_meV_per_atom": 27, "magnetic_order": "none"}, "run_times": {"this_property": ["r²SCAN relaxation in a fixed cell for the elastic constants, 5 runs (11 atoms, 120 k-points): from 10 s (3 steps) to 51 s (6 steps) on 4 vCPUs, summing to 2.5 min.", "r²SCAN relaxation in a fixed cell for the elastic constants, 2 runs (11 atoms, 120 k-points): 16 s (5 steps) and 17 s (4 steps) on 16 vCPUs (AMD EPYC).", "Together these used 19 vCPU-minutes."]}}